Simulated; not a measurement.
{"formula": "BaCuSb", "space_group": "P6_3/mmc", "property": "phonon spectrum", "method": {"name": "harmonic phonons by finite displacements in r²SCAN+rVV10", "program": "The DFT code for the forces and phonopy 4.13 for the interpolation, with our own scripts for the force constants and sums", "known_error": "In our tests on crystals that r²SCAN makes metals without moments, the entropy at 298 K was typically 2% from the measured one and at worst 13% too low (13 crystals), the highest optical frequency at Γ, without any longitudinal shift, typically 4% and at worst 14% (14), and the zone's boundary wasn't tested."}, "notes": ["The force constants are from frozen waves at 8 distinct wavevectors, on a superlattice that is at least 18 Å across.", "The electrons are smeared by 0.15 eV, which weakens any anomaly that comes from the Fermi surface.", "The sums over the modes are given whether or not the crystal survives to each temperature, and leave out anharmonicity, thermal expansion and the electrons' part.", "The k-points can move a metal's low modes far: in our tests a denser mesh raised one by half in one metal, and made a large imaginary one real in another.", "An instability that the Fermi surface causes between the calculated wavevectors could be missed, as could a weak one to a uniform strain.", "The Debye temperature is that of a Debye spectrum with the same mean frequency, and can lie far from the usual one, which rests on the sound waves.", "The dispersion's lines are in the reciprocal axes of the conventional cell, and run from Γ up to the wave that doubles the primitive cell. A point with * is interpolated, which is least sure for the lowest branches, and can make a real mode imaginary.", "The values leave out spin–orbit coupling."], "caution": "Some of these results are doubtful; see the notes after them.", "structure": {"cell": {"a": 4.572, "c": 9.517}, "sites": [["Ba", "2a", 0, 0, 0], ["Cu", "2c", "1/3", "2/3", 0.25], ["Sb", "2d", "1/3", "2/3", 0.75]], "relaxed_in": "r²SCAN+rVV10", "starting_structure": "a calculated one from the Materials Project"}, "values": {"has_imaginary_modes": false, "highest_frequency_cm-1": 175, "optical_frequencies_at_gamma_cm-1": [65, 65, 72, 72, 89, 93, 93, 96, 107, 109, 120, 168, 168, 168, 168], "frequencies_at_zone_boundary_cm-1": {"A": [38, 38, 38, 38, 58, 58, 87, 87, 87, 87, 99, 99, 130, 130, 168, 168, 168, 168], "M": [53, 60, 75, 77, 80, 80, 86, 87, 100, 102, 103, 112, 133, 139, 150, 156, 168, 170], "L": [67, 67, 68, 68, 78, 78, 85, 85, 103, 103, 108, 108, 136, 136, 153, 153, 169, 169]}, "dispersion_cm-1": {"(ζ, 0, 0)": {"ζ = 0": [0, 0, 0, 65, 65, 72, 72, 89, 93, 93, 96, 107, 109, 120, 168, 168, 168, 168], "ζ = 1/8*": [24, 24, 43, 68, 69, 72, 73, 93, 93, 97, 98, 107, 108, 116, 168, 168, 169, 170], "ζ = 1/4": [44, 45, 66, 75, 75, 77, 81, 93, 99, 101, 104, 106, 107, 116, 166, 168, 170, 171], "ζ = 3/8*": [54, 56, 69, 76, 76, 79, 90, 94, 98, 101, 104, 110, 120, 128, 160, 163, 167, 170], "ζ = 1/2": [53, 60, 75, 77, 80, 80, 86, 87, 100, 102, 103, 112, 133, 139, 150, 156, 168, 170]}, "(ζ, ζ, 0)": {"ζ = 0": [0, 0, 0, 65, 65, 72, 72, 89, 93, 93, 96, 107, 109, 120, 168, 168, 168, 168], "ζ = 1/6*": [51, 54, 64, 75, 76, 77, 92, 96, 99, 103, 104, 105, 106, 116, 164, 165, 169, 173], "ζ = 1/4": [61, 65, 71, 74, 80, 87, 95, 97, 99, 103, 104, 109, 124, 126, 151, 154, 173, 173], "ζ = 1/3*": [65, 65, 72, 80, 85, 85, 95, 99, 99, 102, 107, 107, 136, 136, 141, 141, 172, 175], "ζ = 1/2": [53, 60, 75, 77, 80, 80, 86, 87, 100, 102, 103, 112, 133, 139, 150, 156, 168, 170]}, "(0, 0, ζ)": {"ζ = 0": [0, 0, 0, 65, 65, 72, 72, 89, 93, 93, 96, 107, 109, 120, 168, 168, 168, 168], "ζ = 1/8*": [10, 10, 16, 61, 61, 75, 75, 86, 93, 93, 96, 105, 112, 124, 168, 168, 168, 168], "ζ = 1/4*": [20, 20, 32, 54, 54, 78, 79, 79, 92, 92, 97, 102, 118, 129, 168, 168, 168, 168], "ζ = 3/8*": [29, 29, 46, 47, 47, 68, 84, 84, 90, 90, 98, 101, 125, 132, 168, 168, 168, 168], "ζ = 1/2": [38, 38, 38, 38, 58, 58, 87, 87, 87, 87, 99, 99, 130, 130, 168, 168, 168, 168]}}, "density_of_states": {"bin_width_cm-1": 10, "percent_of_modes": [0, 0, 0, 1, 2, 6, 8, 10, 10, 12, 17, 4, 3, 3, 2, 4, 10, 6]}, "mean_frequency_cm-1": 105, "mean_frequency_by_element_cm-1": {"Ba": 84, "Cu": 120, "Sb": 112}, "debye_temperature_of_the_mean_frequency_K": 202, "widest_gap_cm-1": 0, "zero_point_energy_meV_per_atom": 19.6, "vibrational_free_energy_meV_per_atom": {"50 K": 19, "100 K": 12, "200 K": -16, "298 K": -56, "600 K": -223, "1000 K": -505}, "vibrational_entropy_J_per_K_mol_atoms": {"50 K": 7.0, "100 K": 18.7, "200 K": 34.2, "298 K": 43.8, "600 K": 61.0, "1000 K": 73.7}, "isochoric_heat_capacity_J_per_K_mol_atoms": {"50 K": 12.7, "100 K": 20.4, "200 K": 23.7, "298 K": 24.3, "600 K": 24.8, "1000 K": 24.9}, "isochoric_specific_heat_at_298_K_J_per_g_K": 0.226, "mean_on_site_force_constant_N_per_m": {"Ba": 62, "Cu": 59, "Sb": 102}, "rms_displacement_along_one_axis_at_298_K_Å": {"Ba": 0.1, "Cu": 0.108, "Sb": 0.092}, "rms_displacement_along_one_axis_at_0_K_Å": {"Ba": 0.04, "Cu": 0.05, "Sb": 0.038}, "rms_displacement_by_axis_at_298_K_Å": {"Ba": {"c": 0.1, "perpendicular to c": 0.1}, "Cu": {"c": 0.121, "perpendicular to c": 0.102}, "Sb": {"c": 0.106, "perpendicular to c": 0.083}}}, "ground_state": {"method": "r²SCAN+rVV10", "program": "dft", "energy_above_hull_meV_per_atom": 0, "magnetic_order": "none"}, "notes_on_the_results": {"notes": ["The zone's boundary is listed only where a wave doubles the cell. The softest mode there has 41% of its kinetic energy on Ba, 38% on Sb and 22% on Cu, and moves the atoms mostly perpendicular to c.", "The spectrum has no gap wider than 6 cm⁻¹.", "It's calculated as a metal, without LO–TO splitting, so if the real crystal has a gap, the top of each band of modes may be too low.", "The remaining notes are on the crystal's structure and ground state.", "The ground state's bands, in r²SCAN+rVV10, touch or overlap only slightly, and that functional can close a real gap."]}, "run_times": {"this_property": ["r²SCAN+rVV10 single point (6 atoms, 864 k-points): 17 s on 4 vCPUs (AMD EPYC).", "r²SCAN+rVV10 single point, 27 runs: from 21 s (6 atoms, 864 k-points) to 3.2 min (24 atoms, 216 k-points) on 16 vCPUs (AMD EPYC), summing to 40 min.", "phonopy, phonon spectrum and thermal properties from given force constants (6 atoms): 1 s on 4 vCPUs (AMD EPYC).", "phonopy, phonon density of states from given force constants (6 atoms): 2 s on 4 vCPUs (AMD EPYC).", "phonopy, phonon dispersion from given force constants (6 atoms): 2 s on 4 vCPUs (AMD EPYC).", "Together these used 11 vCPU-hours."]}}